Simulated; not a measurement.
{"formula": "Ca3Co2Ga3", "space_group": "C2/m", "property": "relaxed structure and formation energy", "method": {"name": "r²SCAN", "program": "dft", "known_error": "On magnetic metals in our tests, it missed measured formation enthalpies by 0.08 eV per atom and volumes by 2% on average. Its competing phases and elements may have used any of our builds. Put on one zero, their energies agreed within 0.13 meV per atom in nine of ten, but about one magnetic run in fifty ended in another state."}, "notes": ["A learned potential took the relaxation's first steps, and DFT finished it. No distortion of lower symmetry was looked for, except any that an order of spins or orbitals brings, so the crystal may be unstable against one.", "The hull is built from a list of measured and predicted phases of these elements, in the same method. Most of those were relaxed by a learned potential and then loosely by DFT, which in a few left the potential's cell as it was.", "In our tests the cohesive energies of 22 transition metals missed by 0.4 eV per atom on average, and a compound carries its elements' errors in proportion.", "The states at the Fermi level are averaged over about 0.1 eV.", "A label such as Ca1 counts that element's sites, in the structure's order.", "The formation energy is relative to fcc Ca, ferromagnetic fcc Co (lower in r²SCAN than its usual form) and α-Ga.", "Our list of phases has no other structure of this formula, so none was compared.", "r²SCAN puts the magnetic metals Cr, Fe and Co too low in energy beside many of their compounds, so one that has been made can seem unstable, most of all where that element is among its competing phases. In our tests, the formation energies of CoSb, Co₂P, Zr₂Co, HfCo₂, FeGe, FeSi and Cr₃Si lay about 0.1 to 0.2 eV per atom above measured ones, but those of Pt's alloys with Cr or Fe (CrPt₃, FePt, FePt₃ and Fe₃Pt) lay about as far below.", "r²SCAN can give a metal moments that are too large, or that the real one lacks, and can choose the wrong order."], "structure": {"cell": {"a": 16.83, "b": 3.944, "c": 5.174, "beta": 97.92}, "sites": [["Ca", "2a", 0, 0, 0], ["Ca", "4i", 0.1552, 0, 0.5567], ["Co", "4i", 0.2227, 0, 0.0604], ["Ga", "2d", 0, 0.5, 0.5], ["Ga", "4i", 0.3588, 0, 0.9372]], "relaxed_in": "r²SCAN", "before_relaxation": {"source": "a calculated one from the Alexandria database", "space_group": "C2/m", "cell": {"a": 16.632, "b": 3.999, "c": 5.167, "beta": 98.26}, "sites": [["Ca", "2a", 0, 0, 0], ["Ca", "4i", 0.1579, 0, 0.5628], ["Co", "4i", 0.2231, 0, 0.0683], ["Ga", "2d", 0, 0.5, 0.5], ["Ga", "4i", 0.3576, 0, 0.9357]]}}, "values": {"formation_energy_eV_per_atom": -0.27, "energy_above_hull_meV_per_atom": 131, "cohesive_energy_eV_per_atom": 3.3, "band_gap_eV": 0.0, "states_at_fermi_level_per_eV_per_atom": 0.44, "unenhanced_sommerfeld_coefficient_mJ_per_K2_per_mol_of_atoms": 1.05, "density_g_per_cm3": 4.37, "volume_Å3_per_atom": 21.26, "magnetic_order": "antiferromagnetic", "kind_of_order_is_decided_in_this_method": true, "net_moment_μB_per_formula_unit": 0.0, "dimensions_of_bonding": 3, "is_polar": false, "nearest_neighbours_Å": {"Co–Co": 2.3, "Co–Ga": 2.4, "Ca–Co": 2.7, "Ca–Ga": 3.07}, "neighbours": {"Ca1": "8 Ga (4 at 3.07 and 4 at 3.25 Å), 4 Ca (2 at 3.61 and 2 at 3.71 Å) and 2 Co at 3.72 Å", "Ca2": "4 Co (1 at 2.70, 1 at 2.95 and 2 at 3.30 Å), 7 Ga at 3.21 to 3.71 Å and 2 Ca at 3.61 and 3.71 Å", "Co": "2 Co at 2.30 Å, 3 Ga (2 at 2.40 and 1 at 2.46 Å) and 4 Ca (1 at 2.70, 1 at 2.95 and 2 at 3.30 Å)", "Ga1": "8 Ca at 3.25 Å", "Ga2": "3 Co (2 at 2.40 and 1 at 2.46 Å) and 6 Ca (2 at 3.07, 2 at 3.21 and 2 at 3.31 Å)"}, "shortest_distances_of_other_pairs_Å": {"Ga–Ga": 3.5}, "lowest_mixture_of_other_formulas": [{"formula": "CaGa", "space_group": "Cmcm", "share_of_atoms": 0.75, "formation_energy_eV_per_atom": -0.534, "structure_is_from": "the Materials Project"}, {"formula": "Co", "share_of_atoms": 0.25}], "energy_above_that_mixture_meV_per_atom": 131}, "run_times": {"relaxation_and_ground_state": ["The learned potential PET-OMat, first guess at the structure, which DFT may not use (8 atoms): 15 s on 4 vCPUs (Intel Xeon).", "r²SCAN single point, 2 runs (8 atoms): 12 s (64 k-points, spin-polarised) and 13 s (280 k-points, light settings) on 4 vCPUs (Intel Xeon).", "r²SCAN single point, 17 runs (spin-polarised): from 7 s (8 atoms, 288 k-points, light settings) to 32 s (16 atoms, 320 k-points) on 16 vCPUs, summing to 4.8 min.", "r²SCAN relaxation, 5 runs (spin-polarised): from 17 s (16 atoms, 120 k-points, 5 steps) to 68 s (16 atoms, 320 k-points, 5 steps) on 16 vCPUs, summing to 3.3 min.", "r²SCAN single point with band energies (16 atoms, 320 k-points, bands at 236 k-points, spin-polarised): 1.9 min on 16 vCPUs (Intel Xeon).", "Together these used 2.7 vCPU-hours."]}}